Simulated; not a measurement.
{"formula": "Co3PdTe8", "space_group": "C2/m", "property": "relaxed structure and formation energy", "method": {"name": "r²SCAN+rVV10", "program": "dft", "known_error": "On layered crystals in our tests, it missed measured formation enthalpies by 0.08 eV per atom and volumes by 1.9% on average. Its competing phases and elements may have used any of our builds. Put on one zero, their energies agreed within 0.13 meV per atom in nine of ten, but about one magnetic run in fifty ended in another state."}, "notes": ["A learned potential took the relaxation's first steps, and DFT finished it. No distortion of lower symmetry was looked for, except any that an order of spins or orbitals brings, so the crystal may be unstable against one.", "The values with spin–orbit coupling rest on a further run, with no atom moved. All the others leave it out.", "The hull is built from a list of measured and predicted phases of these elements, in the same method. Most of those were relaxed by a learned potential and then loosely by DFT, which in a few left the potential's cell as it was.", "In our tests the cohesive energies of 22 transition metals missed by 0.4 eV per atom on average, and a compound carries its elements' errors in proportion.", "The states at the Fermi level are averaged over about 0.1 eV.", "A label such as Co1 counts that element's sites, in the structure's order.", "Our list of phases has no other structure of this formula, so none was compared."], "values": {"formation_energy_eV_per_atom": -0.216, "energy_above_hull_meV_per_atom": 16, "cohesive_energy_eV_per_atom": 3.5, "band_gap_eV": 0.0, "states_at_fermi_level_per_eV_per_atom": 0.39, "unenhanced_sommerfeld_coefficient_mJ_per_K2_per_mol_of_atoms": 0.93, "density_g_per_cm3": 7.81, "volume_Å3_per_atom": 23.1, "magnetic_order": "none", "formation_energy_with_spin_orbit_eV_per_atom": -0.217, "band_gap_with_spin_orbit_eV": 0.0, "states_at_fermi_level_with_spin_orbit_per_eV_per_atom": 0.39, "dimensions_of_bonding": 2, "is_polar": false, "nearest_neighbours_Å": {"Co–Te": 2.53, "Pd–Te": 2.67}, "neighbours": {"Co1": "6 Te (4 at 2.54 and 2 at 2.57 Å) [CoTe₆ octahedron, angles 83 to 97°]", "Co2": "6 Te (2 at 2.53, 2 at 2.54 and 2 at 2.56 Å) [CoTe₆ octahedron, angles 83 to 97°]", "Pd": "6 Te (4 at 2.67 and 2 at 2.68 Å) [PdTe₆ octahedron, angles 83 to 97°]", "Te1": "3 Co (2 at 2.56 and 1 at 2.57 Å)", "Te2": "2 Co at 2.53 Å and 1 Pd at 2.68 Å", "Te3": "2 Co at 2.54 Å and 1 Pd at 2.67 Å"}, "shortest_distances_of_other_pairs_Å": {"Co–Co": 3.83, "Co–Pd": 3.83}, "lowest_mixture_of_other_formulas": [{"formula": "CoTe2", "space_group": "Pnnm", "share_of_atoms": 0.75, "formation_energy_eV_per_atom": -0.192, "structure_is_from": "the Materials Project"}, {"formula": "PdTe2", "space_group": "P-3m1", "share_of_atoms": 0.25, "formation_energy_eV_per_atom": -0.349, "structure_is_from": "the Materials Project"}], "energy_above_that_mixture_meV_per_atom": 16}, "structure": {"cell": {"a": 10.891, "b": 7.664, "c": 8.554, "beta": 129.07}, "sites": [["Co", "2a", 0, 0, 0], ["Co", "4f", 0.25, 0.25, 0.5], ["Pd", "2b", 0, 0.5, 0], ["Te", "4i", 0.0483, 0, 0.3355], ["Te", "4i", 0.446, 0, 0.6484], ["Te", "8j", 0.2082, 0.2386, 0.1726]], "relaxed_in": "r²SCAN+rVV10", "before_relaxation": {"source": "a calculated one from the Alexandria database", "space_group": "C2/m", "cell": {"a": 10.927, "b": 7.741, "c": 8.606, "beta": 128.7}, "sites": [["Co", "2a", 0, 0, 0], ["Co", "4f", 0.25, 0.25, 0.5], ["Pd", "2b", 0, 0.5, 0], ["Te", "4i", 0.049, 0, 0.3359], ["Te", "4i", 0.4446, 0, 0.6464], ["Te", "8j", 0.2079, 0.2376, 0.1729]]}}, "notes_on_the_results": {"notes": ["Through its 6 Te, each Co shares edges with 4 Co and 2 Pd. Through its 6 Te, Pd shares edges with 6 Co.", "The strongest bonds, judged by their lengths, form layers, and the shortest contact between those is Te–Te at 3.40 Å.", "The formation energy is relative to ferromagnetic fcc Co (lower in r²SCAN+rVV10 than its usual form), fcc Pd (ferromagnetic in r²SCAN+rVV10, unlike the real metal; the moments lower that metal by about 10 meV per Pd atom) and trigonal Te.", "The relaxed crystal is itself among the listed phases, one from Alexandria.", "No lower state came from starting with parallel or opposed spins."]}, "run_times": {"relaxation_and_ground_state": ["The learned potential PET-OMat, first guess at the structure, which DFT may not use (12 atoms): 10 s on 4 vCPUs (Intel Xeon).", "r²SCAN+rVV10 single point (12 atoms, 36 k-points, spin-polarised): 18 s on 4 vCPUs (Intel Xeon 6975P-C).", "r²SCAN+rVV10 single point, 15 runs (light settings): from 10 s (12 atoms, 128 k-points) to 67 s (24 atoms, 64 k-points, spin-polarised) on 16 vCPUs, summing to 6.8 min.", "r²SCAN+rVV10 relaxation, 2 runs (12 atoms): 28 s (150 k-points, 8 steps) and 33 s (336 k-points, 5 steps) on 16 vCPUs (AMD EPYC).", "r²SCAN+rVV10 single point with band energies (12 atoms, 150 k-points, bands at 220 k-points): 3 s on one H100 GPU.", "r²SCAN+rVV10 single point with density of states (12 atoms, 72 k-points, 576-point k-mesh for the density of states): 4 s on one H100 GPU.", "r²SCAN+rVV10+SOC single point with density of states (12 atoms, 72 k-points, 576-point k-mesh for the density of states): 5 s on one H100 GPU.", "Together these used 2.1 vCPU-hours and 12 s of an H100."]}}